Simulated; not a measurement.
{"formula": "SbAsTeSe2", "space_group": "R3m", "property": "one free layer's structure and bands, and the energy to peel it off the crystal", "method": {"name": "r²SCAN+rVV10", "program": "dft", "known_error": "In our tests its exfoliation energies lay within the wide scatter of measurements for three crystals and 35% under the one measurement for a fourth, the gaps of 11 monolayers were on average a fifth narrower than tunnelling spectra give on a substrate (which itself narrows them), and the ionisation energies of three dichalcogenides were within 0.15 eV of the usual values on a substrate, so that with the narrow gaps their affinities came out 0.4 to 0.6 eV too large, while wide-gap BN's ionisation energy was 1.5 eV too small."}, "notes": ["A layer's two faces differ, and the crystal's layers all point one way, so the free layer's energy includes that of the field across it, which the crystal lacks.", "Here k is in the reciprocal vectors of the layer's cell.", "The layer is polar, so its ionisation energies and affinities are for its lower face and then its upper one, by the heights in its structure.", "The layer's values leave out spin–orbit coupling, which can narrow a gap by several tenths of an eV, and move its edges, where they have Sb or Te states.", "The shortest contact between the crystal's layers is Te–Se.", "The layer was relaxed with about 14 Å of vacuum between its images, keeping its symmetry, and wasn't tested for distortions or unstable vibrations. Its cell is converged to about 0.3% by its stress, with any steps made between relaxations in fixed cells.", "The space group and the ground state are the bulk crystal's, as are the sizes of the errors in the later notes, though their warnings about the method hold for the layer too.", "The remaining notes are on the crystal's structure and ground state.", "The ground state's two gaps alone don't show whether spin–orbit coupling has inverted the bands.", "Without spin–orbit coupling, a narrow gap in r²SCAN+rVV10 of a compound of Sb, Te, Hg or Tl can be too wide as well as too narrow.", "With spin–orbit coupling a gap in r²SCAN+rVV10 is usually too narrow, unless the bands are inverted, so it needn't be nearer the real one than the gap without."], "caution": "Some of these results are doubtful; see the notes after them.", "structure": {"free_layer": {"layer_group_in_its_standard_setting": "p3m1", "cell": {"a": 3.978, "b": 3.978, "gamma": 120.0}, "columns": ["element", "x", "y", "height_Å"], "atoms": [["Sb", 0.0, 0.0, 1.8], ["As", 0.3333, 0.6667, -1.763], ["Te", 0.0, 0.0, -3.365], ["Se", 0.6667, 0.3333, -0.078], ["Se", 0.3333, 0.6667, 3.365]], "relaxed_in": "r²SCAN+rVV10"}, "bulk_crystal": {"cell": {"a": 3.994, "c": 29.117}, "sites": [["Sb", "3a", 0, 0, 0], ["As", "3a", 0, 0, 0.2115], ["Te", "3a", 0, 0, 0.8235], ["Se", "3a", 0, 0, 0.3875], ["Se", "3a", 0, 0, 0.6035]], "relaxed_in": "r²SCAN+rVV10", "starting_structure": "a calculated one, made by putting other elements into a structure from the Materials Project or the Crystallography Open Database and relaxing it with the learned potential PET-OMat"}}, "values": {"exfoliation_energy_meV_per_Å2": 21.5, "exfoliation_energy_meV_per_atom": 59, "layer_band_gap_eV": 0.82, "layer_gap_is_direct": false, "layer_least_direct_gap_eV": 1.08, "layer_valence_top_at": "a point near k = (0.19, 0.07)", "layer_conduction_bottom_at": "Γ", "layer_ionisation_energy_eV": [5.01, 5.54], "layer_electron_affinity_eV": [4.18, 4.72], "layer_step_in_vacuum_level_eV": 0.53, "layer_magnetic_order": "none", "layer_thickness_between_outermost_nuclei_Å": 6.73, "layer_strain_when_freed_percent": -0.4, "layer_spacing_in_the_crystal_Å": 9.71, "shortest_contact_between_layers_Å": 3.78}, "ground_state": {"method": "r²SCAN+rVV10", "program": "dft", "energy_above_hull_meV_per_atom": 6, "magnetic_order": "none"}, "notes_on_the_results": {"notes": ["Where the edges lie is less sure than the gap, since other valleys may come close.", "The layer's gap in HSE06 isn't given, since that is set up only for a layer with a gap of its own whose two faces' vacuum levels differ by under 0.5 eV.", "In the DFT code's r²SCAN+rVV10, with no dipole correction, the layer's gap is 0.65 eV with spin–orbit coupling and 0.82 eV without. Without the dipole correction, the field of the layer's images can move both these results, so neither can be set against the 0.82 eV that it has with that correction.", "The gap with spin–orbit coupling isn't given as a value, since its run lacks a dipole correction."]}, "run_times": {"this_property": ["r²SCAN+rVV10 single point, 8 runs (5 atoms): from 8 s (64 k-points, cell with vacuum) to 27 s (256 k-points) on 4 vCPUs (AMD EPYC), summing to 1.7 min.", "r²SCAN+rVV10 relaxation in a fixed cell, 3 runs (5 atoms, 64 k-points, cell with vacuum): from 13 s (5 steps) to 27 s (7 steps) on 4 vCPUs, summing to 56 s.", "r²SCAN+rVV10 single point with band energies, 12 runs (5 atoms, 64 k-points, cell with vacuum): from 8 s (bands at 17 k-points) to 28 s (bands at 72 k-points) on 4 vCPUs (AMD EPYC), summing to 3.1 min.", "r²SCAN+rVV10+SOC single point with band energies, 2 runs (5 atoms, 98 k-points, cell with vacuum): 12 s (bands at 11 k-points) and 14 s (with a search for the band edges over many further k-points) on 16 vCPUs (AMD EPYC).", "Together these used 30 vCPU-minutes."]}}